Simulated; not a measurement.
{"subject": "MgZnO₂ with Mo on 12.5% of the Mg sites (2.6×10²¹ cm⁻³)", "series": ["Dopants on 12.5% of the Mg sites of MgZnO₂ (2.6×10²¹ cm⁻³)", "Mo on Mg in MgZnO₂"], "host": {"name": "MgZnO₂", "space_group": "Pmc2_1", "conventional_vectors_ang": {"a": [-3.265, 0.0, 0.0], "b": [0.0, 5.614, 0.0], "c": [0.0, 0.0, -5.153]}, "about": "Its lattice was relaxed beforehand in our DFT code, with r²SCAN. It's an ordered model of an alloy whose real crystals are usually disordered.", "conduction_edge_at": "Γ", "valence_edge_at": "Γ"}, "cell": {"about": "One neutral dopant in a periodic cell with the undoped lattice, so the dopants form an ordered array, all of them substitutional, with no pairs, clusters or compensating defects. It doesn't show whether so much can be dissolved, or how much of it would be active in a real sample. In particular, one neutral dopant can't form a negative DX centre by taking another's electron.", "formula": "Mg7Zn8O16Mo", "nearest_dopants_apart_ang": 7.6, "vectors_ang": [[0.0, -5.614, 5.153], [0.0, 5.614, 5.153], [-6.529, 0.0, -5.153]]}, "structure": {"method": "r²SCAN in VASP 6.6.1 (our patched build), on a k-mesh of 4×4×4, shifted off Γ, with our own optimiser. PBEsol first relaxed 7 starts with no symmetry in a cell of 64 atoms: the dopant on its site, with its neighbours moved out or in, with a bond broken in either of two ways, and shaken. r²SCAN then relaxed the lowest few there, each with the symmetry that it nearly had, and the best once more with no symmetry and a bond stretched. That search was repeated in a cell of 32 atoms, where free electrons cost more, and its best form, if new, was tried too. The lowest, and up to five others that might be lower at this concentration, were then relaxed in this cell. A form with less symmetry is taken only if it's lower by about 0.03 eV. In r²SCAN, a dopant whose valence differs from the replaced atom's began with a moment, and unless one is given lost it, or was lower without it. A hybrid's own relaxation, which wasn't run, might trap a carrier that this leaves free.", "known_error": "The search can miss a lower form for a dopant with two or more spare electrons. ", "site": "Mg site, beside 4 O", "point_group": "1", "keeps_the_site's_symmetry": false, "dopant's_move_ang": 0.33, "bonds_ang": ["O 1.897", "O 1.939", "O 1.939", "O 2.292"], "moment_bohr_magnetons": 2.0, "the_replaced_atom's_bonds_ang": ["O 1.957", "O 1.957", "O 1.967", "O 1.973"], "atoms_near_the_dopant_ang": ["Mo 0.000 0.000 0.000", "O 1.575 -0.309 1.011", "O -1.739 0.482 0.710", "O -0.080 -0.338 -1.907", "O -0.221 -2.229 0.488", "Zn 1.271 2.388 -0.084", "Zn -1.545 2.476 -0.039", "Zn 1.572 0.761 -2.514", "Zn -1.786 0.688 -2.573", "Zn 1.552 0.566 2.784", "Mg -0.126 -2.104 2.462", "Mg 3.231 -0.466 0.004", "O -0.164 -0.309 3.286", "Zn -1.788 0.618 2.737", "Mg -0.124 -2.266 -2.468", "Mg -3.426 -0.400 0.100", "Zn 1.534 -3.091 0.096", "Zn -1.890 -3.122 0.010", "O -0.145 3.596 0.760", "O 3.102 -0.374 -1.954", "O -1.725 2.551 -2.037", "O 1.516 2.658 -2.133", "O -3.280 -0.328 -1.844"], "other_forms": [{"energy_over_it_eV": 0.11, "site": "Mg site, beside 4 O", "point_group": "1", "keeps_the_site's_symmetry": false, "dopant's_move_ang": 0.38, "bonds_ang": ["O 1.989", "O 2.057", "O 2.083", "O 2.295"], "moment_bohr_magnetons": 3.82}, {"energy_over_it_eV": 0.14, "site": "Mg site, beside 4 O", "point_group": "m", "keeps_the_site's_symmetry": true, "dopant's_move_ang": 0.31, "bonds_ang": ["O 2.063", "O 2.063", "O 2.068", "O 2.261"], "moment_bohr_magnetons": 3.81}], "notes": ["Here the host is distorted throughout the cell, which changes its bands too.", "Another site or form lies close, and the other methods might prefer it."]}, "lattice_strain": {"method": "r²SCAN in VASP 6.6.1 (our patched build): the doped cell's stress, less the undoped cell's and corrected for the plane waves' cutoff and the forces left on its atoms, over the host's stiffness. This is the strain that would free the cell, to first order, averaged over the dopant's orientations. It includes the free carriers' own effect. The bands below are at the undoped lattice, and the gap's further change is the undoped host's under this strain, in r²SCAN.", "known_error": "Against measured lattices, for 17 dopants in Si, Ge, diamond, GaAs, GaSb and two oxides, the median error in the strain over the dopants' density was 0.25 Å³, or 9%, with every sign right, which passed our check. In those oxides, Nb's in SrTiO₃ was 1% too large, and Sn's in In₂O₃ 37% too small. It has no layered host.", "mean_linear_strain_percent": 0.588, "by_axis_percent": {"along a": -0.41, "along b": 1.366, "along c": 0.809}, "linear_strain_over_the_dopants'_density_ang3": 2.22, "gap's_further_change_eV": -0.082}, "bands": {"method": "Each method is a self-consistent run in VASP 6.6.1 (our patched build) on the structure above, with a Gaussian smearing of 0.08 eV and no spin–orbit coupling. Our own script unfolds its orbitals by projecting them on the host's Bloch states. A doped cell's band edge is where most of the weight of the host's edge state has gone, so the dopant's own states may lie in the gap beyond it. Where the dopant splits degenerate states, an edge or valley is the mean of those that fold onto one k-point of the cell. Changes are from the same cell with no dopant, and an edge's own shift is against the mean potential at the cores of the host's atoms beyond the dopant's neighbours. A share on an atom is that of the weight within all the atoms' spheres. Carriers count as free where over half of their orbital (or 35%, if that gives a whole number of them) lies on the host's few states nearest the edge, or nearly all on its nearest dozen, and the edge itself holds some. Two filled orbitals that share one such state evenly count as one. The plane waves reach 430 eV, with the PAW files Mg_GW, Mo_sv, O_GW and Zn_GW. Levels are from the doped cell's valence edge, and their ranges are over the k-points that were run. The dopant's own are the states with over a quarter of their weight on it, within the energies that were looked at. For these levels, an edge that isn't well defined is taken as the undoped cell's, aligned by the potential at the cores, or, in a cell with no free carriers or partly filled band, as its lowest empty level, if that is higher.", "known_error": "Which of a dopant's carriers are bound, and its own levels, weren't checked against measurements, and one dopant in a cell can't be a mixture of charge states. Mo on 6.25% of In₂O₃'s In sites has no free electrons here in HSE06, though measured Mo-doped films have 2 to 5×10²⁰ cm⁻³. In our tests on F in ZnO and Al in Si, a cutoff of 620 eV with finer grids moved the meta-GGAs' change of gap, Fermi level and mass by at most 1%. For Al in 54 atoms of Si, a finer k-mesh moved HSE06's by 3%, 1% and under 1%. The array's shape matters. For 147 dopants in two shapes of cell, scaled to one concentration, r²SCAN's change of gap differed by a median of 0.012 eV (28% of it), and for one in ten by over 0.04 eV, or more than its own size. ", "HSE06, a screened hybrid": {"k_mesh": "3×3×3, through Γ", "spin": "It was started with a moment, and the array's moments are all parallel. An edge's level is the two spins' mean.", "outcome": "It gives no free carriers.", "moment_bohr_magnetons": {"cell": 2.0, "in_the_dopant's_sphere": 1.67, "in_its_neighbours'": 0.13}, "undoped_gap_eV": 3.845, "conduction_edge": {"note": "It isn't well defined, since the dopant spreads its weight over levels that lie well apart.", "split_in_the_minority_spin_between": [{"shift_eV": -1.451, "weight_percent": 45}, {"shift_eV": 0.881, "weight_percent": 44}]}, "valence_edge": {"shift_eV": -0.067, "weight_kept_percent": 68, "on_the_dopant_percent": 0.5, "split_in_the_minority_spin_between": [{"shift_eV": -0.448, "weight_percent": 14}, {"shift_eV": 0.056, "weight_percent": 54}], "minority_spin_over_majority_eV": 0.031}, "gap_between_the_cell's_filled_and_empty_bands_at_the_k_points_run_eV": 1.604, "impurity_bands_in_the_gap": [{"spin": "majority", "mean_eV": 1.83, "range_eV": [1.81, 1.85], "filled_percent": 100, "on_the_dopant_percent": 76, "on_its_neighbours_percent": 17, "can_hold_electrons": 1}, {"spin": "majority", "mean_eV": 2.19, "range_eV": [2.06, 2.25], "filled_percent": 100, "on_the_dopant_percent": 65, "on_its_neighbours_percent": 21, "can_hold_electrons": 1}, {"spin": "majority", "mean_eV": 2.64, "range_eV": [2.39, 2.71], "filled_percent": 100, "on_the_dopant_percent": 43, "on_its_neighbours_percent": 17, "can_hold_electrons": 1}, {"spin": "minority", "mean_eV": 2.89, "range_eV": [2.46, 3.02], "filled_percent": 100, "on_the_dopant_percent": 28, "on_its_neighbours_percent": 16, "can_hold_electrons": 1}], "dopant's_own_levels": [{"shell": "d", "lies": "in the gap", "spin": "majority", "mean_eV": 2.15, "range_eV": [1.81, 2.71], "filled_percent": 100, "on_the_dopant_percent": 65}, {"shell": "d", "lies": "in the gap", "spin": "minority", "mean_eV": 2.91, "range_eV": [2.75, 3.02], "filled_percent": 100, "on_the_dopant_percent": 29}, {"shell": "d", "lies": "in the conduction band", "spin": "majority", "mean_eV": 5.67, "range_eV": [5.02, 7.13], "filled_percent": 0, "on_the_dopant_percent": 55}, {"shell": "d", "lies": "in the conduction band", "spin": "minority", "mean_eV": 6.0, "range_eV": [5.09, 7.81], "filled_percent": 0, "on_the_dopant_percent": 61}], "energies_looked_at_eV": [-1.0, 8.1]}, "r²SCAN, a meta-GGA": {"k_mesh": "6×6×6, shifted off Γ", "spin": "It was started with a moment, and the array's moments are all parallel. An edge's level is the two spins' mean.", "outcome": "It gives no free carriers.", "moment_bohr_magnetons": {"cell": 2.0, "in_the_dopant's_sphere": 1.61, "in_its_neighbours'": 0.16}, "undoped_gap_eV": 2.657, "conduction_edge": {"note": "It isn't well defined, since the dopant spreads its weight over levels that lie well apart.", "split_in_the_majority_spin_between": [{"shift_eV": -1.089, "weight_percent": 42}, {"shift_eV": 0.822, "weight_percent": 34}]}, "valence_edge": {"shift_eV": -0.086, "weight_kept_percent": 71, "on_the_dopant_percent": 0.5, "split_in_the_minority_spin_between": [{"shift_eV": -0.442, "weight_percent": 17}, {"shift_eV": 0.039, "weight_percent": 54}], "minority_spin_over_majority_eV": 0.021}, "gap_between_the_cell's_filled_and_empty_bands_at_the_k_points_run_eV": 1.074, "impurity_bands_in_the_gap": [{"spin": "majority", "mean_eV": 1.9, "range_eV": [1.65, 2.14], "filled_percent": 100, "on_the_dopant_percent": 61, "on_its_neighbours_percent": 18, "can_hold_electrons": 2}, {"spin": "minority", "mean_eV": 2.33, "range_eV": [1.86, 2.49], "filled_percent": 100, "on_the_dopant_percent": 26, "on_its_neighbours_percent": 16, "can_hold_electrons": 1}, {"spin": "majority", "mean_eV": 2.33, "range_eV": [2.22, 2.4], "filled_percent": 100, "on_the_dopant_percent": 60, "on_its_neighbours_percent": 18, "can_hold_electrons": 1}], "dopant's_own_levels": [{"shell": "d", "lies": "in the gap", "spin": "majority", "mean_eV": 2.03, "range_eV": [1.69, 2.4], "filled_percent": 100, "on_the_dopant_percent": 63}, {"shell": "d", "lies": "in the conduction band", "spin": "majority", "mean_eV": 4.33, "range_eV": [3.6, 5.87], "filled_percent": 0, "on_the_dopant_percent": 56}, {"shell": "d", "lies": "in the conduction band", "spin": "minority", "mean_eV": 4.68, "range_eV": [3.69, 6.19], "filled_percent": 0, "on_the_dopant_percent": 61}], "energies_looked_at_eV": [-1.0, 7.1]}, "TASK, a meta-GGA made for band gaps": {"k_mesh": "6×6×6, shifted off Γ", "spin": "It was started with a moment, and the array's moments are all parallel. An edge's level is the two spins' mean.", "outcome": "It gives no free carriers.", "moment_bohr_magnetons": {"cell": 2.0, "in_the_dopant's_sphere": 1.79, "in_its_neighbours'": 0.07}, "undoped_gap_eV": 3.776, "conduction_edge": {"note": "It isn't well defined, since the dopant spreads its weight over levels that lie well apart.", "split_in_the_majority_spin_between": [{"shift_eV": -1.973, "weight_percent": 23}, {"shift_eV": 0.295, "weight_percent": 28}, {"shift_eV": 0.723, "weight_percent": 27}]}, "valence_edge": {"shift_eV": -0.082, "weight_kept_percent": 72, "on_the_dopant_percent": 0.5, "split_in_the_majority_spin_between": [{"shift_eV": -0.455, "weight_percent": 19}, {"shift_eV": 0.04, "weight_percent": 53}], "minority_spin_over_majority_eV": 0.019}, "gap_between_the_cell's_filled_and_empty_bands_at_the_k_points_run_eV": 1.418, "impurity_bands_in_the_gap": [{"spin": "majority", "mean_eV": 2.04, "range_eV": [1.89, 2.22], "filled_percent": 100, "on_the_dopant_percent": 60, "on_its_neighbours_percent": 19, "can_hold_electrons": 2}, {"spin": "majority", "mean_eV": 2.5, "range_eV": [2.44, 2.55], "filled_percent": 100, "on_the_dopant_percent": 67, "on_its_neighbours_percent": 19, "can_hold_electrons": 1}, {"spin": "minority", "mean_eV": 2.6, "range_eV": [2.28, 2.74], "filled_percent": 100, "on_the_dopant_percent": 26, "on_its_neighbours_percent": 16, "can_hold_electrons": 1}], "dopant's_own_levels": [{"shell": "d", "lies": "in the gap", "spin": "majority", "mean_eV": 2.19, "range_eV": [1.9, 2.55], "filled_percent": 100, "on_the_dopant_percent": 64}, {"shell": "d", "lies": "in the conduction band", "spin": "majority", "mean_eV": 4.3, "range_eV": [4.18, 4.35], "filled_percent": 0, "on_the_dopant_percent": 68}, {"shell": "d", "lies": "in the conduction band", "spin": "majority", "mean_eV": 5.12, "range_eV": [4.61, 6.6], "filled_percent": 0, "on_the_dopant_percent": 55}, {"shell": "d", "lies": "in the conduction band", "spin": "minority", "mean_eV": 5.46, "range_eV": [4.55, 7.55], "filled_percent": 0, "on_the_dopant_percent": 63}], "energies_looked_at_eV": [-1.0, 7.7]}, "LAK, a meta-GGA made for gaps and bonding": {"k_mesh": "6×6×6, shifted off Γ", "spin": "It was started with a moment, and the array's moments are all parallel. An edge's level is the two spins' mean.", "outcome": "It gives no free carriers.", "moment_bohr_magnetons": {"cell": 2.0, "in_the_dopant's_sphere": 1.67, "in_its_neighbours'": 0.16}, "undoped_gap_eV": 2.852, "conduction_edge": {"note": "It isn't well defined, since the dopant spreads its weight over levels that lie well apart.", "split_in_the_majority_spin_between": [{"shift_eV": -1.248, "weight_percent": 9}, {"shift_eV": -1.196, "weight_percent": 28}, {"shift_eV": -0.81, "weight_percent": 8}, {"shift_eV": 0.732, "weight_percent": 37}, {"shift_eV": 1.291, "weight_percent": 7}]}, "valence_edge": {"shift_eV": -0.08, "weight_kept_percent": 70, "on_the_dopant_percent": 0.5, "split_in_the_minority_spin_between": [{"shift_eV": -0.438, "weight_percent": 18}, {"shift_eV": 0.053, "weight_percent": 53}], "minority_spin_over_majority_eV": 0.021}, "gap_between_the_cell's_filled_and_empty_bands_at_the_k_points_run_eV": 1.118, "impurity_bands_in_the_gap": [{"spin": "majority", "mean_eV": 1.67, "range_eV": [1.65, 1.69], "filled_percent": 100, "on_the_dopant_percent": 75, "on_its_neighbours_percent": 17, "can_hold_electrons": 1}, {"spin": "majority", "mean_eV": 1.99, "range_eV": [1.74, 2.1], "filled_percent": 100, "on_the_dopant_percent": 54, "on_its_neighbours_percent": 21, "can_hold_electrons": 1}, {"spin": "majority", "mean_eV": 2.26, "range_eV": [2.12, 2.33], "filled_percent": 100, "on_the_dopant_percent": 54, "on_its_neighbours_percent": 18, "can_hold_electrons": 1}, {"spin": "minority", "mean_eV": 2.39, "range_eV": [1.96, 2.55], "filled_percent": 100, "on_the_dopant_percent": 26, "on_its_neighbours_percent": 16, "can_hold_electrons": 1}], "dopant's_own_levels": [{"shell": "d", "lies": "in the gap", "spin": "majority", "mean_eV": 1.94, "range_eV": [1.65, 2.33], "filled_percent": 100, "on_the_dopant_percent": 63}, {"shell": "d", "lies": "in the conduction band", "spin": "majority", "mean_eV": 4.42, "range_eV": [3.71, 6.07], "filled_percent": 0, "on_the_dopant_percent": 58}, {"shell": "d", "lies": "in the conduction band", "spin": "minority", "mean_eV": 4.88, "range_eV": [3.85, 6.48], "filled_percent": 0, "on_the_dopant_percent": 61}], "energies_looked_at_eV": [-1.0, 7.2]}, "agreement": "The methods agree on the number of free carriers."}, "run_times": ["PBEsol relaxation of a doped cell in VASP, 14 runs (32 to 64 atoms): 109 to 1,630 s each on 8 vCPUs (AMD EPYC, Intel Xeon).", "r²SCAN relaxation of a doped cell in VASP, 14 runs (32 to 64 atoms): 1,095 to 7,294 s each on 32 vCPUs (AMD EPYC, Intel Xeon).", "r²SCAN stress of the doped cell in VASP (32 atoms): 2,479 s on 32 vCPUs (Intel Xeon).", "r²SCAN stress of the undoped cell in VASP (32 atoms): 444 s on 32 vCPUs (AMD EPYC).", "r²SCAN bands of the doped cell in VASP (32 atoms): 2,260 s on 32 vCPUs (AMD EPYC).", "r²SCAN bands of the undoped cell in VASP (32 atoms): 404 s on 32 vCPUs (AMD EPYC).", "TASK bands of the doped cell in VASP (32 atoms): 1,381 s on 32 vCPUs (Intel Xeon).", "TASK bands of the undoped cell in VASP (32 atoms): 360 s on 32 vCPUs (AMD EPYC).", "LAK bands of the doped cell in VASP (32 atoms): 1,008 s on 32 vCPUs (AMD EPYC).", "LAK bands of the undoped cell in VASP (32 atoms): 574 s on 32 vCPUs (Intel Xeon).", "HSE06 bands of the doped cell in VASP (32 atoms): 7,591 s on 32 vCPUs (Intel Xeon).", "HSE06 bands of the undoped cell in VASP (32 atoms): 1,768 s on 32 vCPUs (Intel Xeon)."]}